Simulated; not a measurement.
{"formula": "CoIn2O4", "space_group": "Fd-3m", "property": "lattice thermal conductivity", "of": {"temperature_K": 300}, "method": {"name": "the phonons' Boltzmann equation with three-phonon, four-phonon and isotope scattering but none by spins, and wave-like tunnelling between branches, on forces from r²SCAN+U", "program": "The DFT code, phono3py 4.13 and FourPhonon 1.3, with our own scripts for the force constants", "known_error": "In our test of r²SCAN near 300 K on 44 crystals that are bonded in three dimensions, it lay typically 13% above single crystals' measured values and 50% above polycrystals', and one in ten was off by a factor of 2. None of those was a metal or a magnet, or held hydrogen."}, "notes": ["The conductivity is a mean over directions, for the perfect lattice as it is at 0 K, whether or not that survives to this temperature.", "The force constants were fitted to the forces in 22 randomly displaced supercells, with Born charges found by perturbation theory with PBEsol+U, on the crystal as relaxed in that, with a U of 3.32 eV on Co.", "The strongest bonds set the cubic forces' share, which says little of a loosely held atom.", "The carriers' medians are weighted by the heat that each mode carries, and that of the free path needn't be the product of the other two. These medians follow whichever modes still carry the heat, so more scattering can raise them.", "Branches are counted from the lowest at each wavevector.", "The phonons' mesh has 729 wavevectors, and a listed mode's share of the heat is that of all its equivalent wavevectors together. The modes nearest Γ also stand for the longer waves that the mesh misses, so their shares, and those of the lowest frequencies, depend on the mesh.", "Tunnelling between branches is in the conductivity, and is left out of the shares of the heat and of the medians.", "The crystal is taken as perfectly ordered, and any mixing of its elements on one kind of site, as in a solid solution, would usually lower the conductivity, and greatly if their masses differ widely.", "The heat capacity and the diffusivity too are the vibrations' alone.", "Wavevectors q are in the reciprocal axes of the conventional cell.", "The remaining notes are on the crystal's structure and ground state.", "In our tests on oxides, the gap in r²SCAN with a U missed measured ones by 0.5 eV on average, and was about as often too wide as too narrow.", "r²SCAN+U can choose the wrong magnetic order, or give one to a crystal that really has none."], "structure": {"origin_choice": 2, "cell": {"a": 8.949}, "sites": [["Co", "8a", 0.125, 0.125, 0.125], ["In", "16d", 0.5, 0.5, 0.5], ["O", "32e", 0.2566, 0.2566, 0.2566]], "relaxed_in": "r²SCAN+U (U = 2.3 eV on Co)", "starting_structure": "a calculated one from the Open Quantum Materials Database"}, "values": {"conductivity_W_per_m_K": 23, "isotopically_pure_conductivity_W_per_m_K": 23, "conductivity_in_100_nm_grains_W_per_m_K": 8.6, "frequency_below_which_heat_is_carried_in_100_nm_grains_cm-1": {"50%": 82, "90%": 186}, "percent_of_heat_by_the_lowest_three_branches_in_100_nm_grains": 61, "lattice_thermal_diffusivity_mm2_per_s": 8.8, "isochoric_heat_capacity_MJ_per_m3_K": 2.6, "heat_carriers": {"median_free_path_nm": 220, "median_speed_km_per_s": 3.0, "median_lifetime_ps": 56, "percent_of_heat_capacity_that_carries_half_the_heat": 0.58}, "frequency_below_which_heat_is_carried_cm-1": {"50%": 48, "90%": 130}, "percent_of_heat_by_frequency_cm-1": {"0 to 40": 26, "40 to 60": 34, "60 to 80": 16, "80 to 100": 8, "100 to 120": 5, "120 to 140": 5, "140 to 160": 2, "160 to 180": 1, "over 180": 4}, "percent_of_heat_by_branch": {"1": 28, "2": 32, "3": 21, "4": 2, "5": 2, "6": 6, "7 to 42": 10}, "modes_that_carry_the_most_heat": [{"branch": 3, "at": "q = (1/9, 1/9, 1/9)", "equivalent_wavevectors": 8, "frequency_cm-1": 45, "speed_km_per_s": 6.1, "lifetime_ps": 120, "percent_of_heat": 9.4}, {"branch": 2, "at": "q = (1/9, 1/9, 1/9)", "equivalent_wavevectors": 8, "frequency_cm-1": 21, "speed_km_per_s": 2.8, "lifetime_ps": 340, "percent_of_heat": 5.5}, {"branch": 1, "at": "q = (1/9, 1/9, 1/9)", "equivalent_wavevectors": 8, "frequency_cm-1": 21, "speed_km_per_s": 2.8, "lifetime_ps": 340, "percent_of_heat": 5.5}, {"branch": 3, "at": "q = (2/9, 0, 0)", "equivalent_wavevectors": 6, "frequency_cm-1": 47, "speed_km_per_s": 5.7, "lifetime_ps": 100, "percent_of_heat": 4.7}, {"branch": 1, "at": "q = (1/3, 1/9, 1/9)", "equivalent_wavevectors": 24, "frequency_cm-1": 42, "speed_km_per_s": 3.1, "lifetime_ps": 100, "percent_of_heat": 4.5}, {"branch": 1, "at": "q = (2/9, 0, 0)", "equivalent_wavevectors": 6, "frequency_cm-1": 28, "speed_km_per_s": 3.2, "lifetime_ps": 280, "percent_of_heat": 4.2}, {"branch": 2, "at": "q = (2/9, 0, 0)", "equivalent_wavevectors": 6, "frequency_cm-1": 28, "speed_km_per_s": 3.2, "lifetime_ps": 280, "percent_of_heat": 4.2}, {"branch": 2, "at": "q = (2/9, 2/9, 0)", "equivalent_wavevectors": 12, "frequency_cm-1": 39, "speed_km_per_s": 3.3, "lifetime_ps": 140, "percent_of_heat": 3.5}], "heat_capacity_weighted_anharmonic_linewidth_percent_of_frequency": 1.4, "cubic_forces_at_classical_thermal_displacements_percent_of_harmonic": 17, "four_phonon_percent_of_heat_carrying_phonons_scattering": 5, "tunnelling_percent_of_conductivity": 2}, "ground_state": {"method": "r²SCAN+U", "program": "dft", "energy_above_hull_meV_per_atom": 30, "magnetic_order": "antiferromagnetic"}, "notes_on_the_results": {"notes": ["The forces are those of the antiferromagnetic state that was calculated, at 0 K. Its spins or orbitals then have less symmetry than the crystal, so the fit averages the force constants over their domains, and misses the harmonic forces by 0.7%. Heat that the spins carry is left out, and so is their scattering of phonons. That scattering would lower the lattice's part, above all where the spins are disordered. In our test at 300 K, MnF₂, MnO and MnTe, and NiO and Fe₂O₃ with a U, came out at 0.7 to 1.4 times their measured conductivities, but Cr₂O₃ at 3.4 times.", "The conductivity would be 5% higher without four-phonon scattering, and 1% lower in the relaxation-time approximation.", "Our own correction for the longest sound waves, which phono3py's mesh samples poorly, gives 16% of the conductivity.", "The grains' walls are taken to scatter every phonon. The conductivity in grains includes 0.37 W/(m K) of tunnelling, which was calculated again with the walls' scattering added to the modes' widths.", "By the fitted force constants, the lowest optical mode at Γ is 82 cm⁻¹, with 93% of its kinetic energy on In; and the lowest mode of the waves that double the cell, at L, is 70 cm⁻¹, moving the atoms mostly across the wavevector, with 78% of its kinetic energy on In and 15% on O. A mode can be low because its atoms are heavy, so these shares needn't show which atom is held most loosely.", "A separate calculation of its harmonic spectrum, by frozen waves, found no imaginary mode at its own wavevectors."]}, "run_times": {"this_property": ["Drawing of randomly displaced supercells: 1 s on 4 vCPUs (AMD EPYC).", "r²SCAN+U single point, 26 runs (spin-polarised): from 28 s (84 atoms, 6 k-points) to 12 min (140 atoms, 18 k-points) on 16 vCPUs, summing to 72 min.", "PBEsol+U single point, 2 runs (28 atoms, 32 k-points, spin-polarised): 20 to 27 s each on 4 vCPUs (Intel Xeon).", "PBEsol+U single point (28 atoms, 108 k-points, spin-polarised): 9 s on 16 vCPUs (AMD EPYC).", "PBEsol+U search for the lowest filling of the orbitals (28 atoms, 16 k-points, spin-polarised, light settings): 63 s on 4 vCPUs (Intel Xeon).", "PBEsol+U relaxation (28 atoms, 32 k-points, spin-polarised, 5 steps): 8 s on 16 vCPUs (AMD EPYC).", "PBEsol+U single point with band energies, 2 runs (28 atoms, 108 k-points, spin-polarised): 8 s (bands at 3 k-points) and 13 s (bands at 39 k-points) on 16 vCPUs (AMD EPYC).", "PBEsol+U DFPT permittivity and Born charges with their ground state (28 atoms, 64 k-points, further k-points of its own for the field's response, spin-polarised): 3.0 min on 16 vCPUs (Intel Xeon).", "phono3py and FourPhonon, phonon Boltzmann transport with three-phonon scattering and randomly sampled four-phonon processes, after a fit of force constants to given forces (14 atoms, 729 three-phonon q-points): 99 s on 16 vCPUs (Intel Xeon).", "Together these used 21 vCPU-hours."]}}